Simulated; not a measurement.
{"formula": "Hf7ZrO16", "space_group": "P1", "property": "spontaneous polarisation and its reversal", "method": {"name": "r²SCAN, by the Berry phase along a path from a relaxed non-polar structure, at 0 K", "program": "The DFT code, with our own scripts for that structure, the path, the branch and the barrier", "known_error": "In our tests on 22 ferroelectric phases, the polarisation at 0 K was typically 28% from the one measured at finite temperature and usually too high, by half or more in all five with barriers under 5 meV per atom. At worst it was 6.6 times the measured one in SrBi₂Ta₂O₉ and 3.5 times in Sn₂P₂S₆, or 1.9 and 2.3 times other published values, which we took up only after seeing those misses. No measurement tests the barrier or the field."}, "notes": ["The polarisation by this route is the change from the reference, a non-polar structure halfway to the reversed crystal, on the one branch that the Berry phase follows over 7 points of a path from there to the crystal, which are interpolated and not relaxed. It is the charge that this route carries, and one that moves other atoms, or turns whole molecules, can give another size or the opposite sign.", "A reference has to be non-polar with this model's order of the atoms, which can rule out the usual route, so the disordered alloy's barrier may be far lower. Two orders of one nitride alloy gave us 169 and 404 meV per atom.", "The components add as vectors along the cell's oblique axes, and so aren't projections.", "The reference was relaxed with its symmetry held, and is given with its own axes, origin and order of sites.", "The ideal field comes from the path's steepest slope of the energy against the polarisation, with the whole crystal turning over at once. Real crystals switch at far lower fields, by moving the walls between domains, if they don't break down first.", "Of three far references that were found, DFT was given only the two that a learned potential, PET-OMat, chose after relaxing each itself. No value here is the potential's.", "The values leave out spin–orbit coupling.", "The remaining notes are on the crystal's structure and ground state.", "The gap in r²SCAN is typically 20 to 30% too narrow, by our tests."], "caution": "Some of these results are doubtful; see the notes after them.", "values": {"spontaneous_polarisation_μC_per_cm2": null, "switching_barrier_upper_bound_meV_per_atom": 63.0, "polar_well_depth_upper_bound_meV_per_atom": 23.7, "ideal_switching_field_upper_bound_MV_per_cm": 71.5, "polarisation_by_this_route_μC_per_cm2": 51.8, "its_components_along_the_axes_μC_per_cm2": {"a": 36.4, "b": -36.7, "c": 0.9}, "quanta_between_branches_μC_per_cm2": {"a": 42.7, "b": 42.7, "c": 43.5}, "shifts_along_the_polarisation_Å": {"Hf1": 0.27, "Hf2": 0.27, "Hf3": 0.28, "Hf4": 0.28, "Hf5": 0.28, "Hf6": 0.28, "Hf7": 0.28, "Zr": 0.28, "O1": -0.28, "O2": 0.28, "O3": 0.28, "O4": -0.28, "O5": -0.29, "O6": -0.25, "O7": 0.28, "O8": 0.27, "O9": -0.28, "O10": 0.28, "O11": 0.28, "O12": -0.28, "O13": -0.3, "O14": -0.26, "O15": 0.28, "O16": 0.27}, "reference_band_gap_eV": 4.04, "reference_energy_above_the_crystal_meV_per_atom": 57.9, "reference_structure": {"space_group": "Fm-3m", "cell": {"a": 10.125}, "sites": [["Hf", "4a", 0, 0, 0], ["Hf", "24d", 0, 0.25, 0.25], ["Zr", "4b", 0.5, 0.5, 0.5], ["O", "32f", 0.1249, 0.1249, 0.1249], ["O", "32f", 0.3745, 0.3745, 0.3745]]}}, "structure": {"cell": {"a": 7.137, "b": 7.146, "c": 7.276, "alpha": 119.25, "beta": 119.16, "gamma": 90.33}, "sites": [["Hf", "1a", 0, 0, 0], ["Hf", "1a", 0.0167, 0.0165, 0.4999], ["Hf", "1a", 0.0326, 0.5323, 0.5653], ["Hf", "1a", 0.0493, 0.5493, 0.065], ["Hf", "1a", 0.4997, 0.4991, 0.0001], ["Hf", "1a", 0.5324, 0.0313, 0.5646], ["Hf", "1a", 0.5497, 0.0486, 0.0646], ["Zr", "1a", 0.5174, 0.5161, 0.5013], ["O", "1a", 0.0004, 0.8604, 0.6645], ["O", "1a", 0.1216, 0.3709, 0.7642], ["O", "1a", 0.1782, 0.928, 0.3012], ["O", "1a", 0.1861, 0.5481, 0.398], ["O", "1a", 0.3207, 0.1787, 0.1639], ["O", "1a", 0.3693, 0.7268, 0.8975], ["O", "1a", 0.389, 0.1384, 0.8005], ["O", "1a", 0.4096, 0.6602, 0.2634], ["O", "1a", 0.5011, 0.359, 0.6654], ["O", "1a", 0.6224, 0.8726, 0.7653], ["O", "1a", 0.6784, 0.4272, 0.2992], ["O", "1a", 0.6877, 0.0481, 0.3991], ["O", "1a", 0.8202, 0.6811, 0.1643], ["O", "1a", 0.8688, 0.2279, 0.8988], ["O", "1a", 0.8918, 0.6402, 0.802], ["O", "1a", 0.9104, 0.1598, 0.2646]], "relaxed_in": "r²SCAN", "starting_structure": "an ordered model of a disordered alloy, made by putting other elements into a structure from the Materials Project or the Crystallography Open Database and relaxing it with the learned potential PET-OMat"}, "ground_state": {"method": "r²SCAN", "program": "dft", "energy_above_hull_meV_per_atom": 20, "magnetic_order": "none"}, "notes_on_the_results": {"notes": ["The polarisation is given as this route's and not as the crystal's, since another route gives a different one, and might be the easier if the paths were relaxed.", "The shifts of the crystal's sites run from the reference to the crystal, and are measured from the mean of the O atoms. The largest shift in any direction is 0.77 Å, of O.", "The path has a hump, 63% of the way from the crystal to the reference. It may be far smaller or absent on a better path, and another route could be easier. Without the hump, the barrier would be the reference's own height.", "The path has a gap at every point that was calculated.", "Another reference, in space group R-3, lies 131 meV per atom above the crystal. Its unrelaxed path's barrier is 178 meV per atom. By that route the polarisation would be 190 μC/cm² along [−1 1 0.01], since other atoms end in other places, and so more or less charge is carried across the crystal.", "Another reference, in space group Fmmm, lies 23.7 meV per atom above the crystal, so the polar well is at most that deep. Its unrelaxed path's barrier is 305 meV per atom. By that route the polarisation would be 135 μC/cm² along [−0.29 −0.72 −1], since other atoms end in other places, and so more or less charge is carried across the crystal.", "The search went on to far references, which take a large shear, or a shift of over 1.2 Å for some atom or 0.56 Å as a root mean square. Their paths' values are printed only for comparison, since a real crystal may well not switch by so long a route.", "A far one, in space group C2/m, lies 180 meV per atom above the crystal. Its unrelaxed path's barrier is 512 meV per atom, and it carries 143 μC/cm².", "A far one, in space group P-1, lies 259 meV per atom above the crystal. Its unrelaxed path's barrier is 783 meV per atom, and it carries 143 μC/cm²."]}, "run_times": {"this_property": ["r²SCAN relaxation, 13 runs (24 atoms): from 7 s (36 k-points, 2 steps) to 42 s (48 k-points, 15 steps) on 16 vCPUs (AMD EPYC), summing to 4.2 min.", "r²SCAN single point, 2 runs (24 atoms): 12 s (160 k-points) and 22 s (150 k-points) on 16 vCPUs (AMD EPYC).", "r²SCAN single point with band energies, 9 runs (24 atoms): from 9 s (36 k-points, bands at 7 k-points) to 26 s (36 k-points, bands at 154 k-points) on 16 vCPUs (AMD EPYC), summing to 2.3 min.", "r²SCAN single point with band energies, 2 runs (24 atoms): 17 s (50 k-points, bands at 3 k-points) and 24 s (32 k-points, bands at 16 k-points) on 4 vCPUs (AMD EPYC).", "r²SCAN single point with Berry-phase polarisation, 2 runs (24 atoms, 4×4×4 k-mesh): 68 to 93 s each on 4 vCPUs (AMD EPYC).", "r²SCAN single point with Berry-phase polarisation, 44 runs (24 atoms, 4×4×4 k-mesh): 44 to 92 s each on 16 vCPUs (AMD EPYC), summing to 50 min.", "The learned potential PET-OMat, screening of polarisation-switching paths (24 atoms, 3 paths): 23 s on 4 vCPUs (Intel Xeon).", "Together these used 16 vCPU-hours."]}}